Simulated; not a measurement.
{"fragment": "Al(N(CH3)2)3", "formula": "AlC6H18N3", "covered_by": "(Cp)*, 4 in the cell, or 2.5 a nm²", "abbreviations": {"Cp": "cyclopentadienyl, C5H5"}, "face": "RuAl(100)", "about": "Part of a network of reactions for the thermal atomic layer deposition of RuAl on itself. The slab was cut from the crystal at rev-vdW-DF2's lattice (a = 2.993 Å), and is 8.8 Å thick, with its lowest 57% of atoms held and Al outermost. In rev-vdW-DF2 it had the lowest surface energy of 8 endings of 5 low-index faces that aren't polar, each in its smallest cell, at chemical potentials midway between those of the film's equilibria with its two neighbouring solids. In rev-vdW-DF2's tests of this slab with Cl, CO and an adatom, a finer k-mesh than the energies' moved an energy of adsorption by up to 0.02 eV (0.9%), a wider cell (where the site was the same) by 0.02 eV (0.9%), and more held layers by 0.02 eV (1.2%), where the percentages are of those energies' mean size.", "method": "Plane-wave PAW DFT in our DFT code. rev-vdW-DF2 made the structures and vibrations, from starts that learned potentials proposed, and r²SCAN+rVV10, optB88-vdW and RPBE are single points on those structures. optB88-vdW is close kin to rev-vdW-DF2, so their agreement shows little. RPBE has no dispersion, so it binds large fragments too weakly, to the slab and to each other. A star marks what is adsorbed. Energies are electronic, with no zero-point energy unless they say so. PET-MAD ran with D3 dispersion. The slab is Al72Ru54, with its lowest 72 atoms held, in a cell of 1.61 nm² by 30 Å, with a dipole correction. Its k-mesh is 2×2 shifted for structures and 3×3 for energies, which are extrapolated from a Gaussian smearing of 0.2 eV. Each energy had a search for lower electronic states. rev-vdW-DF2's also tested for a magnet, and the other methods have spin only where it found one. In a bond or a structure the slab's atoms are marked (s) and the layer's (l), and z is from the slab's highest atom under the layer alone. Atoms count as bonded within 1.22 times the sum of their covalent radii plus 0.1 Å, and hollows of different stacking aren't told apart. Wavenumbers are with the slab held still, so by the reduced mass the stretch of a bond to one of its atoms is too low, by up to about half where that atom is much the lighter. The layer is held still too, so the stretch of a heavy atom's bond to one of its light atoms can be several times too low. The layer's copies are spectators, and whatever the equation names is added to them. Every structure has that same count, which stay whole on the slab but are arranged anew, and its energy is taken against the layer alone, as its own search arranged it, which needn't be the lowest way. What is added can squeeze the spectators into the rest of a small cell, which can cost more than on a wide face at this coverage. Only a metal atom that is added, bare or in a complex, may bond to spectators, and not if one of its ligands is their like. Any other bond to one counts as another species, and so as another step. Whether such a layer would form, or last at a process's temperature, isn't tested here.", "the_layer_alone_in_rev-vdW-DF2": {"copies_by_their_bonds": {"C to 1 Al": 3, "C to 1 Al (×2)": 1}}, "known_errors": ["Against 9 binding energies of H, O and small molecules on Ru, Rh and Ir, derived from measurements, the mean absolute error was 0.33 eV (29% of the mean size) in rev-vdW-DF2, 0.49 (43%) in r²SCAN+rVV10, 0.33 (29%) in optB88-vdW and 0.29 (25%) in RPBE. In rev-vdW-DF2, all of them were too strong. RPBE's error is mostly that of NH₃ and two alkanes, which it binds too weakly or not at all. In rev-vdW-DF2, 7 differences between them of over 0.2 eV (0.61 on average) were 25% off, and 100% had the right sign. So rev-vdW-DF2 missed our pass mark (0.2 eV and 25%, with differences under 50% off and 85% right in sign). Trends between faces are barely tested. No measured case had a halogen, a precursor or a large ligand, or was on Mo or a compound.", "In all 26 whole reactions that were checked against tabulated enthalpies (of metal halides, carbonyls and RuO₄), all four methods put the way from the gaseous precursor to the film too far uphill, by a mean 1.6 to 1.9 eV a molecule (47% to 57% of the mean size). Their spread doesn't show this error, and how it's shared among the steps is unknown.", "That check is of clean faces. Among spectators only two values were checked, water's binding among O on Ru and CO's barrier to burning among O on Rh (with 0.44 of a layer, against the measured 0.5), and the mean absolute error was 0.18 eV (20% of the mean size) in rev-vdW-DF2, 0.33 (37%) in r²SCAN+rVV10, 0.18 (21%) in optB88-vdW and 0.27 (30%) in RPBE. These are too few for a pass.", "A lower arrangement may exist. A fragment that is no step's reactant has seldom had such a start.", "Of 161 random states and tops on covered faces, a search twice as long from another seed found one lower by over 0.1 eV for 29 (18%), by 1.12 eV at most, and only a higher one for 25. It found one for 1 of the 2 that had none.", "In 14 random cases with no spin in the narrower cells, VASP's r²SCAN+rVV10 gave the saddles' heights over their two ends within 0.008 eV of this program's on average (1.0% of their mean size), and 0.04 eV at worst."], "search": "The learned potential PET-MAD relaxed 56 starts, and then 48 changes to the lowest. The starts brought the free molecule down onto the layer or into a hole in it, or took its poses from the clean face, so a lower form may lie behind a barrier. Some were set aside, as a spectator rose out of contact with the slab (1 start). Another learned potential relaxed the lowest again. DFT relaxed 5 of the proposed structures.", "reaction": "Al(N(CH3)2)3(g) → Al(N(CH3)2)3*", "its_energy_eV": {"covered": {"rev-vdW-DF2": -0.91, "r²SCAN+rVV10": -1.02, "optB88-vdW": -1.14, "RPBE": 2.29, "range": "3.43 eV, 256% of their mean size (0.23 eV without RPBE)", "signs": "differ, but only by RPBE's"}, "clean": {"rev-vdW-DF2": -2.96, "r²SCAN+rVV10": -3.12, "optB88-vdW": -3.05, "RPBE": -1.15}}, "rise_from_the_clean_face_eV": {"rev-vdW-DF2": 2.05, "r²SCAN+rVV10": 2.1, "optB88-vdW": 1.91, "RPBE": 3.44, "range": "1.53 eV, 64% of their mean size (0.19 eV without RPBE)", "signs": "agree"}, "in_rev-vdW-DF2": {"bonded": "Al to 4 Al and 1 Ru; N to 1 Al (×2)", "bonded_on_the_clean_face": "Al to 4 Al and 1 Ru; N to 1 Al (×2)", "bonds_to_the_slab_Å": {"Al1–Al(s)": [2.64, 2.77, 2.96, 3.15], "Al1–Ru(s)": [2.68], "N6–Al(s)": [1.99], "N15–Al(s)": [2.03]}, "own_bonds_Å": {"Al1–N6": 1.97, "C2–N6": 1.46, "N6–C7": 1.46, "Al1–N15": 1.99, "C11–N15": 1.48, "N15–C16": 1.48, "Al1–N24": 1.84, "C20–N24": 1.45, "N24–C25": 1.46}, "bader_charge_e": -0.43, "bader_charges_e": {"Al1": 2.21, "C2": 0.31, "N6": -1.51, "C7": 0.31, "C11": 0.32, "N15": -1.48, "C16": 0.29, "C20": 0.34, "N24": -1.38, "C25": 0.34}, "work_function_eV": {"the_layer_alone": 3.81, "with_it": 3.83}, "to_the_nearest_spectators_Å": ["H17–H(l) 1.96", "H4–H(l) 1.97", "H8–H(l) 1.99"], "structure_Å": "Al1 0.00 0.00 1.70; C2 -2.71 -0.95 2.61; H3 -2.51 -1.01 3.69; H4 -3.78 -0.75 2.47; H5 -2.47 -1.91 2.15; N6 -1.94 0.13 1.97; C7 -2.47 1.39 2.49; H8 -1.89 2.23 2.11; H9 -2.47 1.42 3.59; H10 -3.53 1.52 2.17; C11 -0.23 -2.84 2.96; H12 -0.56 -2.37 3.90; H13 0.43 -3.69 3.21; H14 -1.11 -3.25 2.44; N15 0.50 -1.89 2.09; C16 1.83 -1.71 2.70; H17 2.41 -2.64 2.67; H18 2.41 -0.94 2.17; H19 1.75 -1.38 3.75; C20 1.97 1.71 3.08; H21 1.97 2.69 3.59; H22 2.65 1.06 3.66; H23 2.42 1.86 2.08; N24 0.64 1.16 2.98; C25 0.09 1.04 4.32; H26 -0.83 0.44 4.35; H27 0.82 0.55 5.01; H28 -0.14 2.03 4.76; Ru(s) 0.30 0.06 -0.96; Al(s) 0.42 -2.21 0.09; Al(s) 0.34 2.32 -0.10; Al(s) 2.55 0.05 -0.14; Al(s) -2.00 0.09 -0.02; H(l) 2.49 -4.60 2.78; H(l) -5.69 -0.66 2.92; H(l) -1.49 4.01 2.91"}, "run_times": ["a search for a fragment's layers with the learned potential PET-MAD (226 atoms): 6,252 s on 16 vCPUs (AMD EPYC).", "anneals by molecular dynamics, and relaxations with a learned potential, and not DFT (166 atoms): 104 s on one shared H100.", "relaxations with a learned potential, and not DFT, 2 runs (166 to 194 atoms): 3 s each on one shared H100.", "rev-vdW-DF2 relaxation of a slab in our DFT code, 9 runs (166 to 194 atoms): 514 to 1,450 s each on 16 vCPUs (AMD EPYC, Intel Xeon).", "rev-vdW-DF2 single point on a slab in our DFT code, with a search for lower electronic states, 5 runs (166 to 194 atoms): 54 to 1,134 s each on 16 vCPUs (AMD EPYC, Intel Xeon).", "a search for a fragment's poses with the learned potential PET-MAD (154 atoms): 1,726 s on 16 vCPUs (AMD EPYC).", "a search for a fragment's poses among spectators with the learned potential PET-MAD (194 atoms): 2,593 s on 16 vCPUs (Intel Xeon).", "r²SCAN+rVV10 single point on a slab in our DFT code, with a search for lower electronic states, 4 runs (166 to 194 atoms): 286 to 695 s each on 16 vCPUs (AMD EPYC, Intel Xeon).", "optB88-vdW single point on a slab in our DFT code, with a search for lower electronic states, 4 runs (166 to 194 atoms): 90 to 379 s each on 16 vCPUs (AMD EPYC, Intel Xeon).", "RPBE single point on a slab in our DFT code, with a search for lower electronic states, 4 runs (166 to 194 atoms): 85 to 269 s each on 16 vCPUs (AMD EPYC, Intel Xeon).", "rev-vdW-DF2 force constants of an adsorbate by finite differences in our DFT code, 5 runs (194 atoms): 982 to 3,172 s each on 16 vCPUs (AMD EPYC, Intel Xeon).", "rev-vdW-DF2 relaxation with a molecule's height held in our DFT code, with the learned potential PET-MAD choosing the steps, 2 runs (194 atoms): 614 to 1,475 s each on 16 vCPUs (Intel Xeon).", "a run of our DFT code that needed more memory, 2 runs (166 to 194 atoms): 583 to 739 s each on 16 vCPUs (Intel Xeon).", "rev-vdW-DF2 single point on a slab in our DFT code, with a search for lower electronic states, 2 runs (166 to 194 atoms): 268 to 444 s each on 32 vCPUs (Intel Xeon)."]}